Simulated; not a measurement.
{"formula": "BaCaCuF7", "space_group": "P2_1/c", "property": "orbital make-up of the electronic states", "method": {"name": "r²SCAN, with Löwdin's projections of the states", "program": "our DFT code", "known_error": "In our tests on 61 crystals, our DFT code and VASP agreed within 0.05 eV on a centre and 1 point on a share nine times in ten, but another choice of orbitals often changes a share by 10 to 60% of itself, and typically moves a centre by 0.1 eV, or by 0.3 for an early metal's d and 0.7 for a metal's p."}, "notes": ["Our DFT code projects the states on free atoms' orbitals, made orthogonal by Löwdin's method, and our own script averages over energy, so counts and shares are approximate.", "A shell's centre is the mean energy of the middle 80% of its filled states, over all its element's atoms, and its marks are the means around their 10% and 90% points. Its count includes its share of the bonds, so a formally empty shell has one too.", "What a shell has below the lowest energy that is counted, as in the 2s bands of N, O and F, is left out, so its count can be short.", "Energies are from the valence-band top, and states are counted down to −12 eV, or −17 for Ba 5p. A shell may have gaps between its marks, so its centre is a mean and needn't be a level. Weight in a distant band can pull a mark far out, and the centre too.", "The shares of the highest filled and the lowest empty state are means over any states that are degenerate with them. Those within 0.3 eV can differ, since a flatter band nearby can outweigh that state.", "The rest of the states lies in shells that aren't named, such as most elements' outer s, or in no orbital, as between the atoms. Most metals' empty p shells aren't projected on, so their neighbours' counts and shares take in part of that weight.", "The empty d shells of Ba and Ca are projected on for the shares, and not for the counts.", "The d shells of Ba and Ca are wide enough to take in part of the neighbours' states, so their weight in the filled states can be too high.", "These states are calculated without spin–orbit coupling, which would split Ba 5p.", "The remaining notes are on the crystal's structure and ground state.", "r²SCAN can choose the wrong magnetic order, or give one to a crystal that really has none."], "caution": "The crystal's structure or ground state is in some doubt; see the notes after the results.", "structure": {"cell": {"a": 5.482, "b": 10.864, "c": 9.375, "beta": 92.11}, "sites": [["Ba", "4e", 0.2319, 0.1527, 0.4809], ["Ca", "4e", 0.225, 0.5769, 0.3621], ["Cu", "4e", 0.3085, 0.655, 0.6974], ["F", "4e", 0.0305, 0.7321, 0.7739], ["F", "4e", 0.1124, 0.5268, 0.1438], ["F", "4e", 0.1424, 0.5214, 0.6087], ["F", "4e", 0.2294, 0.7406, 0.5275], ["F", "4e", 0.3995, 0.5562, 0.8534], ["F", "4e", 0.4134, 0.1048, 0.9055], ["F", "4e", 0.5036, 0.7126, 0.2718]], "relaxed_in": "r²SCAN", "starting_structure": "a calculated one from the Alexandria database"}, "values": {"filled_shells": {"Ba 5p": {"electrons_per_atom": 5.9, "centre_eV": -8.59, "lower_mark_eV": -8.7, "upper_mark_eV": -7.5}, "Cu 3d": {"electrons_per_atom": 8.7, "centre_eV": -3.25, "lower_mark_eV": -5.3, "upper_mark_eV": -0.8}, "F 2p": {"electrons_per_atom": 5.7, "centre_eV": -1.78, "lower_mark_eV": -3.9, "upper_mark_eV": -0.4}}, "shares_within_0.3_eV_of_the_valence_band_top_percent": {"F 2p": 88, "Cu 3d": 9, "Ba 5d": 1, "Ca 3d": 1, "the rest": 2}, "shares_within_0.3_eV_of_the_conduction_band_bottom_percent": {"Cu 3d": 57, "F 2p": 40, "the rest": 3}, "shares_of_the_highest_filled_state_percent": {"F 2p": 88, "Cu 3d": 10, "the rest": 1}, "shares_of_the_lowest_empty_state_percent": {"Cu 3d": 58, "F 2p": 38, "Ba 5d": 1, "the rest": 3}}, "ground_state": {"method": "r²SCAN", "program": "our DFT code", "energy_above_hull_meV_per_atom": 16, "magnetic_order": "antiferromagnetic"}, "notes_on_the_results": {"notes": ["The highest energy at which Ba 5p holds most of the states is −8.43 eV, and the next band begins 2.85 eV above that.", "The remaining notes are on the crystal's structure and ground state.", "Without a U, the gap in r²SCAN of a compound with moments on an open d shell can be several times too narrow."]}, "run_times": {"this_property": ["Our DFT code, r²SCAN single point with density of states, 2 runs (40 atoms, 45 k-points, 300-point k-mesh for the density of states, spin-polarised): 7.2 to 7.4 min each on 16 vCPUs (AMD EPYC).", "Of these, the runs added for the analysis of the shells (methods run: r²SCAN) used 2.0 vCPU-hours.", "Of these, the runs added for the analysis of the band edges (methods run: r²SCAN) used 1.9 vCPU-hours.", "A calculation may also rest on runs that weren't added for it."]}}